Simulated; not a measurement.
{"series": "Capture at the levels of Li_i in monoclinic HfO₂", "what_changes": "the charge", "about": "These values are gathered from the members' own records, and the series may have further members that aren't given here. A pair of members is compared in the methods that have both. The methods disagree on it if two put it in opposite orders, each by more than any stated margin, and it's otherwise too close to tell if one is within that margin. Signs are counted likewise. A percentage is null where the mean size is within the margin. Agreement between methods doesn't show that they're right.", "quantities": [{"quantity": "the level above the valence band, in eV", "methods_and_checks": ["DFT, in supercells of 120 to 224 sites, with the screened hybrid HSE06, r²SCAN with 1/ε∞ of exact exchange (DD-r²SCAN), the middle-range hybrid HISS and plain r²SCAN. Each has its own band edges and its own curves, along the line between the two charges' minima. A small v is a vacancy. HSE06's levels passed their lab check, missing 55 measured ones, mostly in Si, Ge and GaN, by 0.13 eV on average (10% of the gap), while HISS's and r²SCAN's failed it. HSE06's differences within a host missed by 0.14 eV, nearly their own mean size, its only three in oxides were about 0.4 eV too shallow, and no gate oxide or silicon nitride was checked."], "members": [{"member": "(+1/0)", "note": "0 is never the stable charge.", "HSE06": 5.44, "DD-r²SCAN": 5.95, "HISS": 6.2, "r²SCAN": 4.57}, {"member": "(0/-1)", "note": "0 is never the stable charge. It's outside the gap in r²SCAN.", "HSE06": 5.41, "DD-r²SCAN": 5.97, "HISS": 6.19, "r²SCAN": 4.59}], "agreement": {"margin": 0.03, "all methods": {"on_each_member's_sign": {"agree": 2, "disagree": 0}, "on_each_pair's_order": {"agree": 0, "disagree": 0}}, "DD-r²SCAN against HSE06": {"on_each_member's_sign": {"agree": 2, "disagree": 0}, "on_each_pair's_order": {"agree": 0, "disagree": 0}, "mean_difference": 0.535, "mean_absolute_difference_as_percent_of_the_mean_size": 9.9, "mean_absolute_difference_in_changes_between_members_as_percent_of_their_mean_size": 166.7}, "HISS against HSE06": {"on_each_member's_sign": {"agree": 2, "disagree": 0}, "on_each_pair's_order": {"agree": 0, "disagree": 0}, "mean_difference": 0.77, "mean_absolute_difference_as_percent_of_the_mean_size": 14.2, "mean_absolute_difference_in_changes_between_members_as_percent_of_their_mean_size": 66.7}, "r²SCAN against HSE06": {"on_each_member's_sign": {"agree": 2, "disagree": 0}, "on_each_pair's_order": {"agree": 0, "disagree": 0}, "mean_difference": -0.845, "mean_absolute_difference_as_percent_of_the_mean_size": 15.6, "mean_absolute_difference_in_changes_between_members_as_percent_of_their_mean_size": 166.7}}}, {"quantity": "the mean of the two charges' relaxation energies, in eV", "methods_and_checks": ["DFT, in supercells of 120 to 224 sites, with the screened hybrid HSE06, r²SCAN with 1/ε∞ of exact exchange (DD-r²SCAN), the middle-range hybrid HISS and plain r²SCAN. Each has its own band edges and its own curves, along the line between the two charges' minima. A small v is a vacancy. These missed their lab check: 20 in HSE06, mostly in GaN, were too large by 0.17 eV on average (53% of their mean), as an offset and not a factor, though changes within a host were good to 28%."], "members": [{"member": "(+1/0)", "note": "0 is never the stable charge. HSE06's, DD-r²SCAN's, HISS's and r²SCAN's rest on an extended curve.", "HSE06": 0.88, "HISS": 1.02}, {"member": "(0/-1)", "note": "0 is never the stable charge. r²SCAN's rests on an extended curve.", "HSE06": 0.79, "DD-r²SCAN": 0.84, "HISS": 0.89, "r²SCAN": 0.64}]}, {"quantity": "the classical barrier to capturing an electron, in eV, where the level is in the gap and the curves give one under 2.5", "methods_and_checks": ["DFT, in supercells of 120 to 224 sites, with the screened hybrid HSE06, r²SCAN with 1/ε∞ of exact exchange (DD-r²SCAN), the middle-range hybrid HISS and plain r²SCAN. Each has its own band edges and its own curves, along the line between the two charges' minima. A small v is a vacancy. These missed their lab check: half of 16 in HSE06 were 0.12 to 2.3 eV where the measured activation energy is under 0.09, so a high one doesn't show that the real capture is slow."], "members": [{"member": "(+1/0)", "note": "0 is never the stable charge. HSE06's, DD-r²SCAN's, HISS's and r²SCAN's rest on an extended curve.", "HSE06": 0.08, "DD-r²SCAN": 0.02, "HISS": 0.09}, {"member": "(0/-1)", "note": "0 is never the stable charge.", "HSE06": 0.07, "DD-r²SCAN": 0.01, "HISS": 0.07}]}]}